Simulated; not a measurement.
{"formula": "BaPt3Al2", "space_group": "P6/mmm", "property": "electric field gradients and quadrupole couplings", "method": {"name": "r²SCAN", "program": "dft", "known_error": "These runs use's own PAW data, which differ from the ground state's."}, "notes": ["The gradients are for atoms at rest. Vzz is the tensor's principal value of largest size. A coupling is the size of eQVzz/h, for the isotope's tabulated quadrupole moment Q (Stone, IAEA, INDC(NDS)-0833, 2021).", "Spin–orbit coupling is left out, which can move the gradients at and beside Pt. In our tests it moved some heavy elements' by next to nothing, and Bi's in Bi₂Se₃ by over half.", "We haven't compared a gradient at Pt with measurement, so the known error doesn't cover it."], "caution": "Some of these results are doubtful; see the notes after them.", "values": {"sites": {"Ba": {"Vzz_1e21_V_per_m2": 7.02, "asymmetry": 0.0, "isotope": "137Ba", "quadrupole_coupling_size_MHz": 40.0, "highest_NQR_line_MHz": 20.0}, "Pt": {"Vzz_1e21_V_per_m2": -8.15, "asymmetry": 0.74, "Vzz_axis": "at right angles to c"}, "Al": {"Vzz_1e21_V_per_m2": -2.29, "asymmetry": 0.0, "isotope": "27Al", "quadrupole_coupling_size_MHz": 8.13, "highest_NQR_line_MHz": 2.44}}}, "structure": {"cell": {"a": 5.807, "c": 3.906}, "sites": [["Ba", "1a", 0, 0, 0], ["Pt", "3g", 0.5, 0, 0.5], ["Al", "2c", "1/3", "2/3", 0]], "relaxed_in": "r²SCAN", "starting_structure": "a calculated one from the Alexandria database"}, "ground_state": {"method": "r²SCAN", "program": "dft", "energy_above_hull_meV_per_atom": 5, "magnetic_order": "none"}, "notes_on_the_results": {"notes": ["By Löwdin's projections in the DFT code, Pt's d orbitals hold 9.06 electrons, and dxy + dx²−y² − (dxz + dyz)/2 − dz² is +0.14, with z along the axis of Vzz. These counts move charge from anions to cations, so they compare only between sites with like neighbours, and to about 0.03 electron. A positive imbalance makes Vzz more positive, but uneven p orbitals, which aren't counted, often outweigh it.", "The gradient at Pt is what is left of large parts that cancel.", "At Ba and Al, a coarser mesh of k-points may change the gradient by up to a quarter, or by 0.04 × 10²¹ V/m² where it is small."]}, "run_times": {"this_property": ["r²SCAN single point with electric field gradients (6 atoms, 4,116 k-points): 50 s on 4 vCPUs (Intel Xeon).", "r²SCAN single point with electric field gradients on a coarser k-mesh as a check (6 atoms, 1,936 k-points): 18 s on 4 vCPUs (Intel Xeon).", "r²SCAN single point (6 atoms, 1,053 k-points): 13 s on 4 vCPUs (AMD EPYC).", "Together these used 5.4 vCPU-minutes."]}}